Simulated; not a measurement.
{"series": "O₂ molecules in amorphous Ga–Zn oxide (Ga:Zn = 5:1)", "what_changes": "the site", "about": "These values are gathered from the members' own records, and the series may have further members that aren't given here. A pair of members is compared in the methods that have both. The methods disagree on it if two put it in opposite orders, each by more than any stated margin, and it's otherwise too close to tell if one is within that margin. Signs are counted likewise. A percentage is null where the mean size is within the margin. Agreement between methods doesn't show that they're right.", "quantities": [{"quantity": "the barrier of the lowest hop found at charge 0 (O₂ moves to another place), in eV", "methods_and_checks": ["Plane-wave PAW DFT in our DFT code, in periodic amorphous cells of about 72 metal atoms that a learned potential quenched and r²SCAN relaxed. r²SCAN found the structures, and the hybrids are single points there. DD-PBE0 has 1/ε∞ of exact exchange, and HISS is a double range-separated hybrid. Each site is an O that was chosen beside its cell's widest void. \"HSE06, relaxed\" is no single point, but has each structure converged again in HSE06. At each charge DFT relaxed starting structures about the site. Where a first round of those gave a form of the wanted sort, with an even number of electrons, a learned potential proposed more. The lowest form of that sort was taken, which needn't be the lowest in the cell. Where hops were searched, it then settled, step by step, into any lower minimum that it reaches with its charge kept, either over less than 0.2 eV or, if that minimum is no hop away, by a way no higher than its lowest hop. The film wasn't annealed about it. The two added O stay bonded: as a molecule at 0, a superoxide at −1 and a peroxide at −2. Unlike other even forms, the molecule was relaxed with spin, as a triplet, and has to keep at least 1.4 of its spin of 2 on its own atoms. Two separate added O may lie lower, and so may the charge −4, as two oxide ions. The first starts lay within about 3.5 Å of the chosen O, and were followed wherever they relaxed to. No dispersion correction was added, which would lower a molecule's energy in the film. Its turning and rattling are treated as harmonic vibrations, which is crude in a wide void. A hop moves the defect by over 1.5 Å, or changes which anions are bonded to each other. It keeps its charge all the way, and in r²SCAN has a barrier back of at least 0.15 eV. Ways on which the charge leaves for a band weren't aimed at, and don't count. A hop may only cross the void that it's in, and leaving that can take several times as much, so the lowest doesn't show how mobile it is. It starts beside its cell's widest void, so the barriers to leaving that are probably higher than those between narrower places. Only the triplet's moves to other voids were aimed at, and at most sites only to those in which the molecule has at least 1.6 of its spin. That shuts out narrow voids, and any where it shares its spin with the film's O. A way counts if it keeps 1.4 at every minimum, though it may have less at a saddle. Splitting, or bonding to the film's O as a singlet, may be easier. A hop's barrier is r²SCAN's highest saddle over the start, with no zero-point energy or correction for images. Where it has several, those within 0.1 eV of that one were tested too, and some lower ones, as where its prefactor is large. Its rate adds the waiting time over any of them that lengthens the wait by a quarter or more in some method. An untested one may still be the slowest. A rate is along that one way, and counts no time in any minimum but the start. A hop's end may fall further. A single hop may be undone, so these aren't the activation energies of diffusion. A hop is a site's lowest of its sort in r²SCAN, even where the defect would sooner ionise. A site has no value where none of that sort was converged, and may have none where its search suggests a lower one, so those that have one needn't be typical. Nor has it one in a method in which the hop is shallow, with a filled level at its start or a counted saddle over the conduction edge or within 0.3 eV of it. Of a site's hops that end with the same sort of bonds among anions, only the lowest counts, and none does where a lower way was left unjoined. At 14 sites of seven such defects in two compositions, r²SCAN's search was repeated with about twice the starts and paths. Two, of F and Cl in an O's place, found lower starts and hadn't ended. Of the others' 14 lowest barriers, eight stayed within 0.05 eV, and six fell, by 3 to 23%, so a lower hop is often missed. Converged again in cells four times as large, in r²SCAN at the lower cutoff, 13 barriers moved by 0.06 eV (root mean square; 4% of their mean), and one of them by about 20%. Another, which moves 26 atoms, didn't converge there. At the same structures, 94 r²SCAN barriers, none of them O₂'s, differed in VASP by 0.05 eV (root mean square; 4% of their mean), and the oxide ion's by 9%. Against the RPA at the same structures, 131 barriers of F, Cl, N₂ and the oxide ion differed by 8% in r²SCAN, 4% in HSE06, 5% in DD-PBE0 and 14% in HISS (root mean squares, over their mean of 1.3 eV). These defects' prefactors weren't tested, and nor was the harmonic approximation. We know of no measured barrier or rate that is surely this defect's, so these values are unchecked."], "members": [{"member": "cell 1, site 98", "note": "With electrons at the conduction edge, in some method it may sooner change its charge.", "r²SCAN": 2.41, "HSE06": 2.52, "DD-PBE0": 2.54, "HISS": 2.63, "HSE06, relaxed": 2.51}, {"member": "cell 2, site 107", "note": "With electrons at the conduction edge, in some method it may sooner change its charge.", "r²SCAN": 1.35, "HSE06": 1.46, "DD-PBE0": 1.48, "HISS": 1.56, "HSE06, relaxed": 1.46}, {"member": "cell 3, site 112", "note": "With electrons at the conduction edge, in some method it may sooner change its charge.", "r²SCAN": 3.03, "HSE06": 3.36, "DD-PBE0": 3.45, "HISS": 3.68, "HSE06, relaxed": 3.28}, {"member": "cell 4, site 173", "note": "With electrons at the conduction edge, in some method it may sooner change its charge.", "r²SCAN": 0.42, "HSE06": 0.41, "DD-PBE0": 0.42, "HISS": 0.46, "HSE06, relaxed": 0.42}, {"member": "cell 5, site 137", "note": "With electrons at the conduction edge, in some method it may sooner change its charge.", "r²SCAN": 1.95, "HSE06": 2.23, "DD-PBE0": 2.29, "HISS": 2.41, "HSE06, relaxed": 2.12}, {"member": "cell 6, site 99", "note": "With electrons at the conduction edge, in some method it may sooner change its charge.", "r²SCAN": 1.68, "HSE06": 1.88, "DD-PBE0": 1.95, "HISS": 2.11, "HSE06, relaxed": 1.86}, {"member": "cell 7, site 150", "note": "With electrons at the conduction edge, in some method it may sooner change its charge.", "r²SCAN": 1.47, "HSE06": 1.59, "DD-PBE0": 1.66, "HISS": 1.84}, {"member": "cell 8, site 109", "note": "With electrons at the conduction edge, in some method it may sooner change its charge.", "r²SCAN": 1.11, "HSE06": 1.11, "DD-PBE0": 1.07, "HISS": 1.04, "HSE06, relaxed": 1.13}], "agreement": {"margin": 0.05, "all methods": {"on_each_member's_sign": {"agree": 8, "disagree": 0}, "on_each_pair's_order": {"agree": 28, "disagree": 0}}, "HSE06 against r²SCAN": {"on_each_member's_sign": {"agree": 8, "disagree": 0}, "on_each_pair's_order": {"agree": 28, "disagree": 0}, "mean_difference": 0.142, "mean_absolute_difference_as_percent_of_the_mean_size": 8.6, "mean_absolute_difference_in_changes_between_members_as_percent_of_their_mean_size": 15.2}, "DD-PBE0 against r²SCAN": {"on_each_member's_sign": {"agree": 8, "disagree": 0}, "on_each_pair's_order": {"agree": 28, "disagree": 0}, "mean_difference": 0.18, "mean_absolute_difference_as_percent_of_the_mean_size": 11.3, "mean_absolute_difference_in_changes_between_members_as_percent_of_their_mean_size": 20.2}, "HISS against r²SCAN": {"on_each_member's_sign": {"agree": 8, "disagree": 0}, "on_each_pair's_order": {"agree": 28, "disagree": 0}, "mean_difference": 0.289, "mean_absolute_difference_as_percent_of_the_mean_size": 18.3, "mean_absolute_difference_in_changes_between_members_as_percent_of_their_mean_size": 29.7}, "HSE06, relaxed against r²SCAN": {"on_each_member's_sign": {"agree": 7, "disagree": 0}, "on_each_pair's_order": {"agree": 21, "disagree": 0}, "mean_difference": 0.119, "mean_absolute_difference_as_percent_of_the_mean_size": 6.9, "mean_absolute_difference_in_changes_between_members_as_percent_of_their_mean_size": 10.3}}}, {"quantity": "the level (0/−2) from the conduction edge, in eV", "methods_and_checks": ["Plane-wave PAW DFT in our DFT code, in periodic amorphous cells of about 72 metal atoms that a learned potential quenched and r²SCAN relaxed. r²SCAN found the structures, and the hybrids are single points there. DD-PBE0 has 1/ε∞ of exact exchange, and HISS is a double range-separated hybrid. Each site is an O that was chosen beside its cell's widest void. \"HSE06, relaxed\" is no single point, but has each structure converged again in HSE06. At each charge DFT relaxed starting structures about the site. Where a first round of those gave a form of the wanted sort, with an even number of electrons, a learned potential proposed more. The lowest form of that sort was taken, which needn't be the lowest in the cell. Where hops were searched, it then settled, step by step, into any lower minimum that it reaches with its charge kept, either over less than 0.2 eV or, if that minimum is no hop away, by a way no higher than its lowest hop. The film wasn't annealed about it. The two added O stay bonded: as a molecule at 0, a superoxide at −1 and a peroxide at −2. Unlike other even forms, the molecule was relaxed with spin, as a triplet, and has to keep at least 1.4 of its spin of 2 on its own atoms. Two separate added O may lie lower, and so may the charge −4, as two oxide ions. The first starts lay within about 3.5 Å of the chosen O, and were followed wherever they relaxed to. No dispersion correction was added, which would lower a molecule's energy in the film. Its turning and rattling are treated as harmonic vibrations, which is crude in a wide void. A formation energy has the Fermi level at the same method's conduction edge, counts O from ½O₂ at rest, and has Kumagai and Oba's correction for a charge's images. A level (q/q′) is the Fermi level at which those charges' lowest forms tie. Unless they say otherwise, levels are counted from the same method's conduction edge in the perfect cell, with its atoms at rest, so a positive one is in the band. The valence edge is that cell's highest filled level, and a level under it means that the holes would rather be in the band. Two charges' forms may lie at different places, and what is calculated from both then includes the energy of that move. A site that has no such form, as one that traps nothing, has no value. At 30 sites of ten such defects in three compositions, r²SCAN's search was repeated with up to twice the starts and other random shakes. Of their 55 forms, 51 kept their energy within 0.05 eV. The other four differed by 0.3 to 0.5 eV (20 to 35% of r²SCAN's mean gap), two each way, so a search can miss a lower form. In cells four times as large, relaxed again in r²SCAN at the lower cutoff and with no new search, 55 formation energies moved by 0.13 eV, and 39 levels by 0.12 (root mean squares; both about 9% of that gap). Those of charged added O, of two holes and of two trapped electrons moved by up to 0.5. At the same structures, 16 r²SCAN levels differed in VASP by 0.04 eV, and 47 formation energies by 0.08 (root mean squares; 3 and 6% of that gap). From each method's conduction edge, 27 two-electron levels of added O, and of N, F or Cl in an O's place, lay on average 0.60 eV higher in r²SCAN than in the RPA with G₀W₀'s edge, and 0.42 higher in HSE06 (20 and 14% of G₀W₀'s gap). DD-PBE0's and HISS's differed from the RPA's by 2 and 4% of it (root mean squares). No energy or level of this defect in an amorphous film was compared with a measurement, so those and their trends with composition are unchecked. We found no sound measured energy of a peroxide of In, Ga or Zn. In crystals, the enthalpies of making Li₂O₂, SrO₂ and BaO₂ from their metals' oxides and O₂ were compared with measured ones, at 298 K and with r²SCAN's harmonic modes. HSE06's were too high by 0.29 eV for each added O (a root mean square; 49% of their size), which misses our bar of 0.2 eV, DD-PBE0's by 49%, HISS's by 41% and r²SCAN's by 27%. HSE06's changes between metals were off by 17% of the measured changes, within our bar of 50%. HSE06's gap of amorphous InGaZnO₄ is 21% under measured ones, and DD-PBE0's and HISS's are 8 to 9% over."], "members": [{"member": "cell 1, site 98", "r²SCAN": -0.69, "HSE06": -0.94, "DD-PBE0": -1.47, "HISS": -1.33, "HSE06, relaxed": -0.97}, {"member": "cell 2, site 107", "note": "Its charges' forms lie 2.1 Å apart.", "r²SCAN": -0.9, "HSE06": -1.19, "DD-PBE0": -1.73, "HISS": -1.62, "HSE06, relaxed": -1.21}, {"member": "cell 3, site 112", "r²SCAN": -0.8, "HSE06": -1.07, "DD-PBE0": -1.6, "HISS": -1.48, "HSE06, relaxed": -1.09}, {"member": "cell 4, site 173", "r²SCAN": -0.76, "HSE06": -1.04, "DD-PBE0": -1.57, "HISS": -1.49, "HSE06, relaxed": -1.06}, {"member": "cell 5, site 137", "r²SCAN": -0.71, "HSE06": -0.96, "DD-PBE0": -1.5, "HISS": -1.42, "HSE06, relaxed": -0.97}, {"member": "cell 6, site 99", "note": "Its charges' forms lie 3.0 Å apart.", "r²SCAN": -0.83, "HSE06": -1.08, "DD-PBE0": -1.63, "HISS": -1.47, "HSE06, relaxed": -1.1}, {"member": "cell 7, site 150", "r²SCAN": -0.62, "HSE06": -0.9, "DD-PBE0": -1.45, "HISS": -1.35, "HSE06, relaxed": -0.93}, {"member": "cell 8, site 109", "r²SCAN": -0.59, "HSE06": -0.83, "DD-PBE0": -1.35, "HISS": -1.2, "HSE06, relaxed": -0.85}], "agreement": {"margin": 0.05, "all methods": {"on_each_member's_sign": {"agree": 8, "disagree": 0}, "on_each_pair's_order": {"agree": 19, "disagree": 0, "too_close_to_tell": 9}}, "HSE06 against r²SCAN": {"on_each_member's_sign": {"agree": 8, "disagree": 0}, "on_each_pair's_order": {"agree": 21, "disagree": 0, "too_close_to_tell": 7}, "mean_difference": -0.264, "mean_absolute_difference_as_percent_of_the_mean_size": 35.8, "mean_absolute_difference_in_changes_between_members_as_percent_of_their_mean_size": 16.9}, "DD-PBE0 against r²SCAN": {"on_each_member's_sign": {"agree": 8, "disagree": 0}, "on_each_pair's_order": {"agree": 21, "disagree": 0, "too_close_to_tell": 7}, "mean_difference": -0.8, "mean_absolute_difference_as_percent_of_the_mean_size": 108.5, "mean_absolute_difference_in_changes_between_members_as_percent_of_their_mean_size": 22.2}, "HISS against r²SCAN": {"on_each_member's_sign": {"agree": 8, "disagree": 0}, "on_each_pair's_order": {"agree": 20, "disagree": 0, "too_close_to_tell": 8}, "mean_difference": -0.682, "mean_absolute_difference_as_percent_of_the_mean_size": 92.5, "mean_absolute_difference_in_changes_between_members_as_percent_of_their_mean_size": 43.3}, "HSE06, relaxed against r²SCAN": {"on_each_member's_sign": {"agree": 8, "disagree": 0}, "on_each_pair's_order": {"agree": 20, "disagree": 0, "too_close_to_tell": 8}, "mean_difference": -0.285, "mean_absolute_difference_as_percent_of_the_mean_size": 38.6, "mean_absolute_difference_in_changes_between_members_as_percent_of_their_mean_size": 19.4}}}, {"quantity": "the level (0/−1) from the conduction edge, in eV", "methods_and_checks": ["Plane-wave PAW DFT in our DFT code, in periodic amorphous cells of about 72 metal atoms that a learned potential quenched and r²SCAN relaxed. r²SCAN found the structures, and the hybrids are single points there. DD-PBE0 has 1/ε∞ of exact exchange, and HISS is a double range-separated hybrid. Each site is an O that was chosen beside its cell's widest void. \"HSE06, relaxed\" is no single point, but has each structure converged again in HSE06. At each charge DFT relaxed starting structures about the site. Where a first round of those gave a form of the wanted sort, with an even number of electrons, a learned potential proposed more. The lowest form of that sort was taken, which needn't be the lowest in the cell. Where hops were searched, it then settled, step by step, into any lower minimum that it reaches with its charge kept, either over less than 0.2 eV or, if that minimum is no hop away, by a way no higher than its lowest hop. The film wasn't annealed about it. The two added O stay bonded: as a molecule at 0, a superoxide at −1 and a peroxide at −2. Unlike other even forms, the molecule was relaxed with spin, as a triplet, and has to keep at least 1.4 of its spin of 2 on its own atoms. Two separate added O may lie lower, and so may the charge −4, as two oxide ions. The first starts lay within about 3.5 Å of the chosen O, and were followed wherever they relaxed to. No dispersion correction was added, which would lower a molecule's energy in the film. Its turning and rattling are treated as harmonic vibrations, which is crude in a wide void. A formation energy has the Fermi level at the same method's conduction edge, counts O from ½O₂ at rest, and has Kumagai and Oba's correction for a charge's images. A level (q/q′) is the Fermi level at which those charges' lowest forms tie. Unless they say otherwise, levels are counted from the same method's conduction edge in the perfect cell, with its atoms at rest, so a positive one is in the band. The valence edge is that cell's highest filled level, and a level under it means that the holes would rather be in the band. Two charges' forms may lie at different places, and what is calculated from both then includes the energy of that move. A site that has no such form, as one that traps nothing, has no value. At 30 sites of ten such defects in three compositions, r²SCAN's search was repeated with up to twice the starts and other random shakes. Of their 55 forms, 51 kept their energy within 0.05 eV. The other four differed by 0.3 to 0.5 eV (20 to 35% of r²SCAN's mean gap), two each way, so a search can miss a lower form. In cells four times as large, relaxed again in r²SCAN at the lower cutoff and with no new search, 55 formation energies moved by 0.13 eV, and 39 levels by 0.12 (root mean squares; both about 9% of that gap). Those of charged added O, of two holes and of two trapped electrons moved by up to 0.5. At the same structures, 16 r²SCAN levels differed in VASP by 0.04 eV, and 47 formation energies by 0.08 (root mean squares; 3 and 6% of that gap). From each method's conduction edge, 27 two-electron levels of added O, and of N, F or Cl in an O's place, lay on average 0.60 eV higher in r²SCAN than in the RPA with G₀W₀'s edge, and 0.42 higher in HSE06 (20 and 14% of G₀W₀'s gap). DD-PBE0's and HISS's differed from the RPA's by 2 and 4% of it (root mean squares). No energy or level of this defect in an amorphous film was compared with a measurement, so those and their trends with composition are unchecked. We found no sound measured energy of a peroxide of In, Ga or Zn. In crystals, the enthalpies of making Li₂O₂, SrO₂ and BaO₂ from their metals' oxides and O₂ were compared with measured ones, at 298 K and with r²SCAN's harmonic modes. HSE06's were too high by 0.29 eV for each added O (a root mean square; 49% of their size), which misses our bar of 0.2 eV, DD-PBE0's by 49%, HISS's by 41% and r²SCAN's by 27%. HSE06's changes between metals were off by 17% of the measured changes, within our bar of 50%. HSE06's gap of amorphous InGaZnO₄ is 21% under measured ones, and DD-PBE0's and HISS's are 8 to 9% over."], "members": [{"member": "cell 1, site 98", "r²SCAN": -0.68, "HSE06": -0.97, "DD-PBE0": -1.52, "HISS": -1.45, "HSE06, relaxed": -0.99}, {"member": "cell 2, site 107", "r²SCAN": -1.21, "HSE06": -1.53, "DD-PBE0": -2.06, "HISS": -1.95, "HSE06, relaxed": -1.54}, {"member": "cell 3, site 112", "r²SCAN": -0.98, "HSE06": -1.29, "DD-PBE0": -1.81, "HISS": -1.69, "HSE06, relaxed": -1.31}, {"member": "cell 4, site 173", "r²SCAN": -0.9, "HSE06": -1.22, "DD-PBE0": -1.76, "HISS": -1.68, "HSE06, relaxed": -1.23}, {"member": "cell 5, site 137", "note": "Its charges' forms lie 2.1 Å apart.", "r²SCAN": -0.5, "HSE06": -0.82, "DD-PBE0": -1.42, "HISS": -1.46, "HSE06, relaxed": -0.83}, {"member": "cell 6, site 99", "note": "Its charges' forms lie 3.3 Å apart.", "r²SCAN": -0.91, "HSE06": -1.14, "DD-PBE0": -1.67, "HISS": -1.48, "HSE06, relaxed": -1.17}, {"member": "cell 7, site 150", "r²SCAN": -0.59, "HSE06": -0.9, "DD-PBE0": -1.47, "HISS": -1.39, "HSE06, relaxed": -0.93}, {"member": "cell 8, site 109", "r²SCAN": -0.82, "HSE06": -1.07, "DD-PBE0": -1.6, "HISS": -1.46, "HSE06, relaxed": -1.08}], "agreement": {"margin": 0.05, "all methods": {"on_each_member's_sign": {"agree": 8, "disagree": 0}, "on_each_pair's_order": {"agree": 18, "disagree": 1, "too_close_to_tell": 9}}, "HSE06 against r²SCAN": {"on_each_member's_sign": {"agree": 8, "disagree": 0}, "on_each_pair's_order": {"agree": 27, "disagree": 0, "too_close_to_tell": 1}, "mean_difference": -0.294, "mean_absolute_difference_as_percent_of_the_mean_size": 35.7, "mean_absolute_difference_in_changes_between_members_as_percent_of_their_mean_size": 13.9}, "DD-PBE0 against r²SCAN": {"on_each_member's_sign": {"agree": 8, "disagree": 0}, "on_each_pair's_order": {"agree": 24, "disagree": 0, "too_close_to_tell": 4}, "mean_difference": -0.84, "mean_absolute_difference_as_percent_of_the_mean_size": 102.0, "mean_absolute_difference_in_changes_between_members_as_percent_of_their_mean_size": 22.4}, "HISS against r²SCAN": {"on_each_member's_sign": {"agree": 8, "disagree": 0}, "on_each_pair's_order": {"agree": 19, "disagree": 1, "too_close_to_tell": 8}, "mean_difference": -0.746, "mean_absolute_difference_as_percent_of_the_mean_size": 90.6, "mean_absolute_difference_in_changes_between_members_as_percent_of_their_mean_size": 49.0}, "HSE06, relaxed against r²SCAN": {"on_each_member's_sign": {"agree": 8, "disagree": 0}, "on_each_pair's_order": {"agree": 27, "disagree": 0, "too_close_to_tell": 1}, "mean_difference": -0.311, "mean_absolute_difference_as_percent_of_the_mean_size": 37.8, "mean_absolute_difference_in_changes_between_members_as_percent_of_their_mean_size": 12.6}}}, {"quantity": "the level (−1/−2) from the conduction edge, in eV", "methods_and_checks": ["Plane-wave PAW DFT in our DFT code, in periodic amorphous cells of about 72 metal atoms that a learned potential quenched and r²SCAN relaxed. r²SCAN found the structures, and the hybrids are single points there. DD-PBE0 has 1/ε∞ of exact exchange, and HISS is a double range-separated hybrid. Each site is an O that was chosen beside its cell's widest void. \"HSE06, relaxed\" is no single point, but has each structure converged again in HSE06. At each charge DFT relaxed starting structures about the site. Where a first round of those gave a form of the wanted sort, with an even number of electrons, a learned potential proposed more. The lowest form of that sort was taken, which needn't be the lowest in the cell. Where hops were searched, it then settled, step by step, into any lower minimum that it reaches with its charge kept, either over less than 0.2 eV or, if that minimum is no hop away, by a way no higher than its lowest hop. The film wasn't annealed about it. The two added O stay bonded: as a molecule at 0, a superoxide at −1 and a peroxide at −2. Unlike other even forms, the molecule was relaxed with spin, as a triplet, and has to keep at least 1.4 of its spin of 2 on its own atoms. Two separate added O may lie lower, and so may the charge −4, as two oxide ions. The first starts lay within about 3.5 Å of the chosen O, and were followed wherever they relaxed to. No dispersion correction was added, which would lower a molecule's energy in the film. Its turning and rattling are treated as harmonic vibrations, which is crude in a wide void. A formation energy has the Fermi level at the same method's conduction edge, counts O from ½O₂ at rest, and has Kumagai and Oba's correction for a charge's images. A level (q/q′) is the Fermi level at which those charges' lowest forms tie. Unless they say otherwise, levels are counted from the same method's conduction edge in the perfect cell, with its atoms at rest, so a positive one is in the band. The valence edge is that cell's highest filled level, and a level under it means that the holes would rather be in the band. Two charges' forms may lie at different places, and what is calculated from both then includes the energy of that move. A site that has no such form, as one that traps nothing, has no value. At 30 sites of ten such defects in three compositions, r²SCAN's search was repeated with up to twice the starts and other random shakes. Of their 55 forms, 51 kept their energy within 0.05 eV. The other four differed by 0.3 to 0.5 eV (20 to 35% of r²SCAN's mean gap), two each way, so a search can miss a lower form. In cells four times as large, relaxed again in r²SCAN at the lower cutoff and with no new search, 55 formation energies moved by 0.13 eV, and 39 levels by 0.12 (root mean squares; both about 9% of that gap). Those of charged added O, of two holes and of two trapped electrons moved by up to 0.5. At the same structures, 16 r²SCAN levels differed in VASP by 0.04 eV, and 47 formation energies by 0.08 (root mean squares; 3 and 6% of that gap). From each method's conduction edge, 27 two-electron levels of added O, and of N, F or Cl in an O's place, lay on average 0.60 eV higher in r²SCAN than in the RPA with G₀W₀'s edge, and 0.42 higher in HSE06 (20 and 14% of G₀W₀'s gap). DD-PBE0's and HISS's differed from the RPA's by 2 and 4% of it (root mean squares). No energy or level of this defect in an amorphous film was compared with a measurement, so those and their trends with composition are unchecked. We found no sound measured energy of a peroxide of In, Ga or Zn. In crystals, the enthalpies of making Li₂O₂, SrO₂ and BaO₂ from their metals' oxides and O₂ were compared with measured ones, at 298 K and with r²SCAN's harmonic modes. HSE06's were too high by 0.29 eV for each added O (a root mean square; 49% of their size), which misses our bar of 0.2 eV, DD-PBE0's by 49%, HISS's by 41% and r²SCAN's by 27%. HSE06's changes between metals were off by 17% of the measured changes, within our bar of 50%. HSE06's gap of amorphous InGaZnO₄ is 21% under measured ones, and DD-PBE0's and HISS's are 8 to 9% over."], "members": [{"member": "cell 1, site 98", "r²SCAN": -0.71, "HSE06": -0.92, "DD-PBE0": -1.43, "HISS": -1.21, "HSE06, relaxed": -0.95}, {"member": "cell 2, site 107", "r²SCAN": -0.59, "HSE06": -0.85, "DD-PBE0": -1.4, "HISS": -1.29, "HSE06, relaxed": -0.87}, {"member": "cell 3, site 112", "r²SCAN": -0.63, "HSE06": -0.85, "DD-PBE0": -1.39, "HISS": -1.26, "HSE06, relaxed": -0.87}, {"member": "cell 4, site 173", "r²SCAN": -0.61, "HSE06": -0.85, "DD-PBE0": -1.39, "HISS": -1.3, "HSE06, relaxed": -0.88}, {"member": "cell 5, site 137", "r²SCAN": -0.93, "HSE06": -1.11, "DD-PBE0": -1.59, "HISS": -1.38, "HSE06, relaxed": -1.12}, {"member": "cell 6, site 99", "note": "Its charges' forms lie 2.4 Å apart.", "r²SCAN": -0.76, "HSE06": -1.02, "DD-PBE0": -1.59, "HISS": -1.46, "HSE06, relaxed": -1.03}, {"member": "cell 7, site 150", "r²SCAN": -0.64, "HSE06": -0.9, "DD-PBE0": -1.44, "HISS": -1.31, "HSE06, relaxed": -0.92}, {"member": "cell 8, site 109", "r²SCAN": -0.36, "HSE06": -0.59, "DD-PBE0": -1.11, "HISS": -0.95, "HSE06, relaxed": -0.62}], "agreement": {"margin": 0.05, "all methods": {"on_each_member's_sign": {"agree": 8, "disagree": 0}, "on_each_pair's_order": {"agree": 16, "disagree": 4, "too_close_to_tell": 8}}, "HSE06 against r²SCAN": {"on_each_member's_sign": {"agree": 8, "disagree": 0}, "on_each_pair's_order": {"agree": 20, "disagree": 0, "too_close_to_tell": 8}, "mean_difference": -0.233, "mean_absolute_difference_as_percent_of_the_mean_size": 35.6, "mean_absolute_difference_in_changes_between_members_as_percent_of_their_mean_size": 18.3}, "DD-PBE0 against r²SCAN": {"on_each_member's_sign": {"agree": 8, "disagree": 0}, "on_each_pair's_order": {"agree": 16, "disagree": 0, "too_close_to_tell": 12}, "mean_difference": -0.764, "mean_absolute_difference_as_percent_of_the_mean_size": 116.8, "mean_absolute_difference_in_changes_between_members_as_percent_of_their_mean_size": 35.1}, "HISS against r²SCAN": {"on_each_member's_sign": {"agree": 8, "disagree": 0}, "on_each_pair's_order": {"agree": 16, "disagree": 4, "too_close_to_tell": 8}, "mean_difference": -0.616, "mean_absolute_difference_as_percent_of_the_mean_size": 94.3, "mean_absolute_difference_in_changes_between_members_as_percent_of_their_mean_size": 60.0}, "HSE06, relaxed against r²SCAN": {"on_each_member's_sign": {"agree": 8, "disagree": 0}, "on_each_pair's_order": {"agree": 20, "disagree": 0, "too_close_to_tell": 8}, "mean_difference": -0.254, "mean_absolute_difference_as_percent_of_the_mean_size": 38.8, "mean_absolute_difference_in_changes_between_members_as_percent_of_their_mean_size": 18.1}}}, {"quantity": "the correlation energy U, which is the second electron's level less the first's, in eV", "methods_and_checks": ["Plane-wave PAW DFT in our DFT code, in periodic amorphous cells of about 72 metal atoms that a learned potential quenched and r²SCAN relaxed. r²SCAN found the structures, and the hybrids are single points there. DD-PBE0 has 1/ε∞ of exact exchange, and HISS is a double range-separated hybrid. Each site is an O that was chosen beside its cell's widest void. \"HSE06, relaxed\" is no single point, but has each structure converged again in HSE06. At each charge DFT relaxed starting structures about the site. Where a first round of those gave a form of the wanted sort, with an even number of electrons, a learned potential proposed more. The lowest form of that sort was taken, which needn't be the lowest in the cell. Where hops were searched, it then settled, step by step, into any lower minimum that it reaches with its charge kept, either over less than 0.2 eV or, if that minimum is no hop away, by a way no higher than its lowest hop. The film wasn't annealed about it. The two added O stay bonded: as a molecule at 0, a superoxide at −1 and a peroxide at −2. Unlike other even forms, the molecule was relaxed with spin, as a triplet, and has to keep at least 1.4 of its spin of 2 on its own atoms. Two separate added O may lie lower, and so may the charge −4, as two oxide ions. The first starts lay within about 3.5 Å of the chosen O, and were followed wherever they relaxed to. No dispersion correction was added, which would lower a molecule's energy in the film. Its turning and rattling are treated as harmonic vibrations, which is crude in a wide void. A formation energy has the Fermi level at the same method's conduction edge, counts O from ½O₂ at rest, and has Kumagai and Oba's correction for a charge's images. A level (q/q′) is the Fermi level at which those charges' lowest forms tie. Unless they say otherwise, levels are counted from the same method's conduction edge in the perfect cell, with its atoms at rest, so a positive one is in the band. The valence edge is that cell's highest filled level, and a level under it means that the holes would rather be in the band. Two charges' forms may lie at different places, and what is calculated from both then includes the energy of that move. A site that has no such form, as one that traps nothing, has no value. At 30 sites of ten such defects in three compositions, r²SCAN's search was repeated with up to twice the starts and other random shakes. Of their 55 forms, 51 kept their energy within 0.05 eV. The other four differed by 0.3 to 0.5 eV (20 to 35% of r²SCAN's mean gap), two each way, so a search can miss a lower form. In cells four times as large, relaxed again in r²SCAN at the lower cutoff and with no new search, 55 formation energies moved by 0.13 eV, and 39 levels by 0.12 (root mean squares; both about 9% of that gap). Those of charged added O, of two holes and of two trapped electrons moved by up to 0.5. At the same structures, 16 r²SCAN levels differed in VASP by 0.04 eV, and 47 formation energies by 0.08 (root mean squares; 3 and 6% of that gap). From each method's conduction edge, 27 two-electron levels of added O, and of N, F or Cl in an O's place, lay on average 0.60 eV higher in r²SCAN than in the RPA with G₀W₀'s edge, and 0.42 higher in HSE06 (20 and 14% of G₀W₀'s gap). DD-PBE0's and HISS's differed from the RPA's by 2 and 4% of it (root mean squares). No energy or level of this defect in an amorphous film was compared with a measurement, so those and their trends with composition are unchecked. We found no sound measured energy of a peroxide of In, Ga or Zn. In crystals, the enthalpies of making Li₂O₂, SrO₂ and BaO₂ from their metals' oxides and O₂ were compared with measured ones, at 298 K and with r²SCAN's harmonic modes. HSE06's were too high by 0.29 eV for each added O (a root mean square; 49% of their size), which misses our bar of 0.2 eV, DD-PBE0's by 49%, HISS's by 41% and r²SCAN's by 27%. HSE06's changes between metals were off by 17% of the measured changes, within our bar of 50%. HSE06's gap of amorphous InGaZnO₄ is 21% under measured ones, and DD-PBE0's and HISS's are 8 to 9% over."], "members": [{"member": "cell 1, site 98", "r²SCAN": -0.03, "HSE06": 0.05, "DD-PBE0": 0.09, "HISS": 0.24, "HSE06, relaxed": 0.04}, {"member": "cell 2, site 107", "note": "Its charges' forms lie up to 2.1 Å apart.", "r²SCAN": 0.62, "HSE06": 0.68, "DD-PBE0": 0.67, "HISS": 0.65, "HSE06, relaxed": 0.67}, {"member": "cell 3, site 112", "r²SCAN": 0.35, "HSE06": 0.44, "DD-PBE0": 0.42, "HISS": 0.44, "HSE06, relaxed": 0.43}, {"member": "cell 4, site 173", "r²SCAN": 0.29, "HSE06": 0.37, "DD-PBE0": 0.38, "HISS": 0.38, "HSE06, relaxed": 0.35}, {"member": "cell 5, site 137", "note": "Its charges' forms lie up to 2.1 Å apart.", "r²SCAN": -0.42, "HSE06": -0.29, "DD-PBE0": -0.17, "HISS": 0.09, "HSE06, relaxed": -0.29}, {"member": "cell 6, site 99", "note": "Its charges' forms lie up to 3.3 Å apart.", "r²SCAN": 0.15, "HSE06": 0.11, "DD-PBE0": 0.08, "HISS": 0.02, "HSE06, relaxed": 0.14}, {"member": "cell 7, site 150", "r²SCAN": -0.04, "HSE06": 0.0, "DD-PBE0": 0.03, "HISS": 0.08, "HSE06, relaxed": 0.01}, {"member": "cell 8, site 109", "r²SCAN": 0.46, "HSE06": 0.48, "DD-PBE0": 0.49, "HISS": 0.5, "HSE06, relaxed": 0.47}], "agreement": {"margin": 0.05, "all methods": {"on_each_member's_sign": {"agree": 4, "disagree": 1, "too_close_to_tell": 3}, "on_each_pair's_order": {"agree": 21, "disagree": 3, "too_close_to_tell": 4}}, "HSE06 against r²SCAN": {"on_each_member's_sign": {"agree": 6, "disagree": 0, "too_close_to_tell": 2}, "on_each_pair's_order": {"agree": 26, "disagree": 0, "too_close_to_tell": 2}, "mean_difference": 0.0575, "mean_absolute_difference_as_percent_of_the_mean_size": 22.9, "mean_absolute_difference_in_changes_between_members_as_percent_of_their_mean_size": 15.2}, "DD-PBE0 against r²SCAN": {"on_each_member's_sign": {"agree": 6, "disagree": 0, "too_close_to_tell": 2}, "on_each_pair's_order": {"agree": 24, "disagree": 0, "too_close_to_tell": 4}, "mean_difference": 0.0762, "mean_absolute_difference_as_percent_of_the_mean_size": 31.8, "mean_absolute_difference_in_changes_between_members_as_percent_of_their_mean_size": 25.4}, "HISS against r²SCAN": {"on_each_member's_sign": {"agree": 4, "disagree": 1, "too_close_to_tell": 3}, "on_each_pair's_order": {"agree": 23, "disagree": 3, "too_close_to_tell": 2}, "mean_difference": 0.128, "mean_absolute_difference_as_percent_of_the_mean_size": 54.2, "mean_absolute_difference_in_changes_between_members_as_percent_of_their_mean_size": 53.5}, "HSE06, relaxed against r²SCAN": {"on_each_member's_sign": {"agree": 6, "disagree": 0, "too_close_to_tell": 2}, "on_each_pair's_order": {"agree": 26, "disagree": 0, "too_close_to_tell": 2}, "mean_difference": 0.055, "mean_absolute_difference_as_percent_of_the_mean_size": 19.5, "mean_absolute_difference_in_changes_between_members_as_percent_of_their_mean_size": 12.7}}}, {"quantity": "the formation energy at charge 0, in eV", "methods_and_checks": ["Plane-wave PAW DFT in our DFT code, in periodic amorphous cells of about 72 metal atoms that a learned potential quenched and r²SCAN relaxed. r²SCAN found the structures, and the hybrids are single points there. DD-PBE0 has 1/ε∞ of exact exchange, and HISS is a double range-separated hybrid. Each site is an O that was chosen beside its cell's widest void. \"HSE06, relaxed\" is no single point, but has each structure converged again in HSE06. At each charge DFT relaxed starting structures about the site. Where a first round of those gave a form of the wanted sort, with an even number of electrons, a learned potential proposed more. The lowest form of that sort was taken, which needn't be the lowest in the cell. Where hops were searched, it then settled, step by step, into any lower minimum that it reaches with its charge kept, either over less than 0.2 eV or, if that minimum is no hop away, by a way no higher than its lowest hop. The film wasn't annealed about it. The two added O stay bonded: as a molecule at 0, a superoxide at −1 and a peroxide at −2. Unlike other even forms, the molecule was relaxed with spin, as a triplet, and has to keep at least 1.4 of its spin of 2 on its own atoms. Two separate added O may lie lower, and so may the charge −4, as two oxide ions. The first starts lay within about 3.5 Å of the chosen O, and were followed wherever they relaxed to. No dispersion correction was added, which would lower a molecule's energy in the film. Its turning and rattling are treated as harmonic vibrations, which is crude in a wide void. A formation energy has the Fermi level at the same method's conduction edge, counts O from ½O₂ at rest, and has Kumagai and Oba's correction for a charge's images. A level (q/q′) is the Fermi level at which those charges' lowest forms tie. Unless they say otherwise, levels are counted from the same method's conduction edge in the perfect cell, with its atoms at rest, so a positive one is in the band. The valence edge is that cell's highest filled level, and a level under it means that the holes would rather be in the band. Two charges' forms may lie at different places, and what is calculated from both then includes the energy of that move. A site that has no such form, as one that traps nothing, has no value. At 30 sites of ten such defects in three compositions, r²SCAN's search was repeated with up to twice the starts and other random shakes. Of their 55 forms, 51 kept their energy within 0.05 eV. The other four differed by 0.3 to 0.5 eV (20 to 35% of r²SCAN's mean gap), two each way, so a search can miss a lower form. In cells four times as large, relaxed again in r²SCAN at the lower cutoff and with no new search, 55 formation energies moved by 0.13 eV, and 39 levels by 0.12 (root mean squares; both about 9% of that gap). Those of charged added O, of two holes and of two trapped electrons moved by up to 0.5. At the same structures, 16 r²SCAN levels differed in VASP by 0.04 eV, and 47 formation energies by 0.08 (root mean squares; 3 and 6% of that gap). From each method's conduction edge, 27 two-electron levels of added O, and of N, F or Cl in an O's place, lay on average 0.60 eV higher in r²SCAN than in the RPA with G₀W₀'s edge, and 0.42 higher in HSE06 (20 and 14% of G₀W₀'s gap). DD-PBE0's and HISS's differed from the RPA's by 2 and 4% of it (root mean squares). No energy or level of this defect in an amorphous film was compared with a measurement, so those and their trends with composition are unchecked. We found no sound measured energy of a peroxide of In, Ga or Zn. In crystals, the enthalpies of making Li₂O₂, SrO₂ and BaO₂ from their metals' oxides and O₂ were compared with measured ones, at 298 K and with r²SCAN's harmonic modes. HSE06's were too high by 0.29 eV for each added O (a root mean square; 49% of their size), which misses our bar of 0.2 eV, DD-PBE0's by 49%, HISS's by 41% and r²SCAN's by 27%. HSE06's changes between metals were off by 17% of the measured changes, within our bar of 50%. HSE06's gap of amorphous InGaZnO₄ is 21% under measured ones, and DD-PBE0's and HISS's are 8 to 9% over."], "members": [{"member": "cell 1, site 98", "r²SCAN": 0.64, "HSE06": 1.06, "DD-PBE0": 1.04, "HISS": 1.0, "HSE06, relaxed": 1.06}, {"member": "cell 2, site 107", "r²SCAN": 0.55, "HSE06": 0.99, "DD-PBE0": 0.94, "HISS": 0.88, "HSE06, relaxed": 0.97}, {"member": "cell 3, site 112", "r²SCAN": 0.55, "HSE06": 0.95, "DD-PBE0": 0.9, "HISS": 0.83, "HSE06, relaxed": 0.95}, {"member": "cell 4, site 173", "r²SCAN": 0.74, "HSE06": 1.2, "DD-PBE0": 1.18, "HISS": 1.14, "HSE06, relaxed": 1.19}, {"member": "cell 5, site 137", "r²SCAN": 0.91, "HSE06": 1.34, "DD-PBE0": 1.3, "HISS": 1.27, "HSE06, relaxed": 1.33}, {"member": "cell 6, site 99", "r²SCAN": 1.3, "HSE06": 1.72, "DD-PBE0": 1.66, "HISS": 1.54, "HSE06, relaxed": 1.71}, {"member": "cell 7, site 150", "r²SCAN": 0.66, "HSE06": 1.09, "DD-PBE0": 1.07, "HISS": 1.05, "HSE06, relaxed": 1.09}, {"member": "cell 8, site 109", "r²SCAN": 0.6, "HSE06": 1.06, "DD-PBE0": 1.03, "HISS": 0.96, "HSE06, relaxed": 1.04}], "agreement": {"margin": 0.05, "all methods": {"on_each_member's_sign": {"agree": 8, "disagree": 0}, "on_each_pair's_order": {"agree": 22, "disagree": 0, "too_close_to_tell": 6}}, "HSE06 against r²SCAN": {"on_each_member's_sign": {"agree": 8, "disagree": 0}, "on_each_pair's_order": {"agree": 22, "disagree": 0, "too_close_to_tell": 6}, "mean_difference": 0.432, "mean_absolute_difference_as_percent_of_the_mean_size": 58.2, "mean_absolute_difference_in_changes_between_members_as_percent_of_their_mean_size": 9.1}, "DD-PBE0 against r²SCAN": {"on_each_member's_sign": {"agree": 8, "disagree": 0}, "on_each_pair's_order": {"agree": 22, "disagree": 0, "too_close_to_tell": 6}, "mean_difference": 0.396, "mean_absolute_difference_as_percent_of_the_mean_size": 53.3, "mean_absolute_difference_in_changes_between_members_as_percent_of_their_mean_size": 14.0}, "HISS against r²SCAN": {"on_each_member's_sign": {"agree": 8, "disagree": 0}, "on_each_pair's_order": {"agree": 23, "disagree": 0, "too_close_to_tell": 5}, "mean_difference": 0.34, "mean_absolute_difference_as_percent_of_the_mean_size": 45.7, "mean_absolute_difference_in_changes_between_members_as_percent_of_their_mean_size": 23.5}, "HSE06, relaxed against r²SCAN": {"on_each_member's_sign": {"agree": 8, "disagree": 0}, "on_each_pair's_order": {"agree": 22, "disagree": 0, "too_close_to_tell": 6}, "mean_difference": 0.424, "mean_absolute_difference_as_percent_of_the_mean_size": 57.0, "mean_absolute_difference_in_changes_between_members_as_percent_of_their_mean_size": 7.1}}}, {"quantity": "the formation energy at charge −1, in eV", "methods_and_checks": ["Plane-wave PAW DFT in our DFT code, in periodic amorphous cells of about 72 metal atoms that a learned potential quenched and r²SCAN relaxed. r²SCAN found the structures, and the hybrids are single points there. DD-PBE0 has 1/ε∞ of exact exchange, and HISS is a double range-separated hybrid. Each site is an O that was chosen beside its cell's widest void. \"HSE06, relaxed\" is no single point, but has each structure converged again in HSE06. At each charge DFT relaxed starting structures about the site. Where a first round of those gave a form of the wanted sort, with an even number of electrons, a learned potential proposed more. The lowest form of that sort was taken, which needn't be the lowest in the cell. Where hops were searched, it then settled, step by step, into any lower minimum that it reaches with its charge kept, either over less than 0.2 eV or, if that minimum is no hop away, by a way no higher than its lowest hop. The film wasn't annealed about it. The two added O stay bonded: as a molecule at 0, a superoxide at −1 and a peroxide at −2. Unlike other even forms, the molecule was relaxed with spin, as a triplet, and has to keep at least 1.4 of its spin of 2 on its own atoms. Two separate added O may lie lower, and so may the charge −4, as two oxide ions. The first starts lay within about 3.5 Å of the chosen O, and were followed wherever they relaxed to. No dispersion correction was added, which would lower a molecule's energy in the film. Its turning and rattling are treated as harmonic vibrations, which is crude in a wide void. A formation energy has the Fermi level at the same method's conduction edge, counts O from ½O₂ at rest, and has Kumagai and Oba's correction for a charge's images. A level (q/q′) is the Fermi level at which those charges' lowest forms tie. Unless they say otherwise, levels are counted from the same method's conduction edge in the perfect cell, with its atoms at rest, so a positive one is in the band. The valence edge is that cell's highest filled level, and a level under it means that the holes would rather be in the band. Two charges' forms may lie at different places, and what is calculated from both then includes the energy of that move. A site that has no such form, as one that traps nothing, has no value. At 30 sites of ten such defects in three compositions, r²SCAN's search was repeated with up to twice the starts and other random shakes. Of their 55 forms, 51 kept their energy within 0.05 eV. The other four differed by 0.3 to 0.5 eV (20 to 35% of r²SCAN's mean gap), two each way, so a search can miss a lower form. In cells four times as large, relaxed again in r²SCAN at the lower cutoff and with no new search, 55 formation energies moved by 0.13 eV, and 39 levels by 0.12 (root mean squares; both about 9% of that gap). Those of charged added O, of two holes and of two trapped electrons moved by up to 0.5. At the same structures, 16 r²SCAN levels differed in VASP by 0.04 eV, and 47 formation energies by 0.08 (root mean squares; 3 and 6% of that gap). From each method's conduction edge, 27 two-electron levels of added O, and of N, F or Cl in an O's place, lay on average 0.60 eV higher in r²SCAN than in the RPA with G₀W₀'s edge, and 0.42 higher in HSE06 (20 and 14% of G₀W₀'s gap). DD-PBE0's and HISS's differed from the RPA's by 2 and 4% of it (root mean squares). No energy or level of this defect in an amorphous film was compared with a measurement, so those and their trends with composition are unchecked. We found no sound measured energy of a peroxide of In, Ga or Zn. In crystals, the enthalpies of making Li₂O₂, SrO₂ and BaO₂ from their metals' oxides and O₂ were compared with measured ones, at 298 K and with r²SCAN's harmonic modes. HSE06's were too high by 0.29 eV for each added O (a root mean square; 49% of their size), which misses our bar of 0.2 eV, DD-PBE0's by 49%, HISS's by 41% and r²SCAN's by 27%. HSE06's changes between metals were off by 17% of the measured changes, within our bar of 50%. HSE06's gap of amorphous InGaZnO₄ is 21% under measured ones, and DD-PBE0's and HISS's are 8 to 9% over."], "members": [{"member": "cell 1, site 98", "r²SCAN": -0.04, "HSE06": 0.1, "DD-PBE0": -0.48, "HISS": -0.45, "HSE06, relaxed": 0.07}, {"member": "cell 2, site 107", "r²SCAN": -0.66, "HSE06": -0.54, "DD-PBE0": -1.12, "HISS": -1.07, "HSE06, relaxed": -0.57}, {"member": "cell 3, site 112", "r²SCAN": -0.43, "HSE06": -0.34, "DD-PBE0": -0.91, "HISS": -0.87, "HSE06, relaxed": -0.36}, {"member": "cell 4, site 173", "r²SCAN": -0.17, "HSE06": -0.02, "DD-PBE0": -0.58, "HISS": -0.54, "HSE06, relaxed": -0.04}, {"member": "cell 5, site 137", "r²SCAN": 0.41, "HSE06": 0.52, "DD-PBE0": -0.12, "HISS": -0.2, "HSE06, relaxed": 0.5}, {"member": "cell 6, site 99", "r²SCAN": 0.39, "HSE06": 0.58, "DD-PBE0": -0.01, "HISS": 0.06, "HSE06, relaxed": 0.54}, {"member": "cell 7, site 150", "r²SCAN": 0.07, "HSE06": 0.19, "DD-PBE0": -0.4, "HISS": -0.34, "HSE06, relaxed": 0.16}, {"member": "cell 8, site 109", "r²SCAN": -0.21, "HSE06": -0.02, "DD-PBE0": -0.57, "HISS": -0.49, "HSE06, relaxed": -0.04}], "agreement": {"margin": 0.05, "all methods": {"on_each_member's_sign": {"agree": 2, "disagree": 3, "too_close_to_tell": 3}, "on_each_pair's_order": {"agree": 25, "disagree": 0, "too_close_to_tell": 3}}, "HSE06 against r²SCAN": {"on_each_member's_sign": {"agree": 5, "disagree": 0, "too_close_to_tell": 3}, "on_each_pair's_order": {"agree": 26, "disagree": 0, "too_close_to_tell": 2}, "mean_difference": 0.139, "mean_absolute_difference_as_percent_of_the_mean_size": 46.6, "mean_absolute_difference_in_changes_between_members_as_percent_of_their_mean_size": 9.6}, "DD-PBE0 against r²SCAN": {"on_each_member's_sign": {"agree": 4, "disagree": 2, "too_close_to_tell": 2}, "on_each_pair's_order": {"agree": 26, "disagree": 0, "too_close_to_tell": 2}, "mean_difference": -0.444, "mean_absolute_difference_as_percent_of_the_mean_size": 149.2, "mean_absolute_difference_in_changes_between_members_as_percent_of_their_mean_size": 14.3}, "HISS against r²SCAN": {"on_each_member's_sign": {"agree": 5, "disagree": 2, "too_close_to_tell": 1}, "on_each_pair's_order": {"agree": 25, "disagree": 0, "too_close_to_tell": 3}, "mean_difference": -0.408, "mean_absolute_difference_as_percent_of_the_mean_size": 137.0, "mean_absolute_difference_in_changes_between_members_as_percent_of_their_mean_size": 23.7}, "HSE06, relaxed against r²SCAN": {"on_each_member's_sign": {"agree": 5, "disagree": 0, "too_close_to_tell": 3}, "on_each_pair's_order": {"agree": 26, "disagree": 0, "too_close_to_tell": 2}, "mean_difference": 0.113, "mean_absolute_difference_as_percent_of_the_mean_size": 37.8, "mean_absolute_difference_in_changes_between_members_as_percent_of_their_mean_size": 9.1}}}, {"quantity": "the formation energy at charge −2, in eV", "methods_and_checks": ["Plane-wave PAW DFT in our DFT code, in periodic amorphous cells of about 72 metal atoms that a learned potential quenched and r²SCAN relaxed. r²SCAN found the structures, and the hybrids are single points there. DD-PBE0 has 1/ε∞ of exact exchange, and HISS is a double range-separated hybrid. Each site is an O that was chosen beside its cell's widest void. \"HSE06, relaxed\" is no single point, but has each structure converged again in HSE06. At each charge DFT relaxed starting structures about the site. Where a first round of those gave a form of the wanted sort, with an even number of electrons, a learned potential proposed more. The lowest form of that sort was taken, which needn't be the lowest in the cell. Where hops were searched, it then settled, step by step, into any lower minimum that it reaches with its charge kept, either over less than 0.2 eV or, if that minimum is no hop away, by a way no higher than its lowest hop. The film wasn't annealed about it. The two added O stay bonded: as a molecule at 0, a superoxide at −1 and a peroxide at −2. Unlike other even forms, the molecule was relaxed with spin, as a triplet, and has to keep at least 1.4 of its spin of 2 on its own atoms. Two separate added O may lie lower, and so may the charge −4, as two oxide ions. The first starts lay within about 3.5 Å of the chosen O, and were followed wherever they relaxed to. No dispersion correction was added, which would lower a molecule's energy in the film. Its turning and rattling are treated as harmonic vibrations, which is crude in a wide void. A formation energy has the Fermi level at the same method's conduction edge, counts O from ½O₂ at rest, and has Kumagai and Oba's correction for a charge's images. A level (q/q′) is the Fermi level at which those charges' lowest forms tie. Unless they say otherwise, levels are counted from the same method's conduction edge in the perfect cell, with its atoms at rest, so a positive one is in the band. The valence edge is that cell's highest filled level, and a level under it means that the holes would rather be in the band. Two charges' forms may lie at different places, and what is calculated from both then includes the energy of that move. A site that has no such form, as one that traps nothing, has no value. At 30 sites of ten such defects in three compositions, r²SCAN's search was repeated with up to twice the starts and other random shakes. Of their 55 forms, 51 kept their energy within 0.05 eV. The other four differed by 0.3 to 0.5 eV (20 to 35% of r²SCAN's mean gap), two each way, so a search can miss a lower form. In cells four times as large, relaxed again in r²SCAN at the lower cutoff and with no new search, 55 formation energies moved by 0.13 eV, and 39 levels by 0.12 (root mean squares; both about 9% of that gap). Those of charged added O, of two holes and of two trapped electrons moved by up to 0.5. At the same structures, 16 r²SCAN levels differed in VASP by 0.04 eV, and 47 formation energies by 0.08 (root mean squares; 3 and 6% of that gap). From each method's conduction edge, 27 two-electron levels of added O, and of N, F or Cl in an O's place, lay on average 0.60 eV higher in r²SCAN than in the RPA with G₀W₀'s edge, and 0.42 higher in HSE06 (20 and 14% of G₀W₀'s gap). DD-PBE0's and HISS's differed from the RPA's by 2 and 4% of it (root mean squares). No energy or level of this defect in an amorphous film was compared with a measurement, so those and their trends with composition are unchecked. We found no sound measured energy of a peroxide of In, Ga or Zn. In crystals, the enthalpies of making Li₂O₂, SrO₂ and BaO₂ from their metals' oxides and O₂ were compared with measured ones, at 298 K and with r²SCAN's harmonic modes. HSE06's were too high by 0.29 eV for each added O (a root mean square; 49% of their size), which misses our bar of 0.2 eV, DD-PBE0's by 49%, HISS's by 41% and r²SCAN's by 27%. HSE06's changes between metals were off by 17% of the measured changes, within our bar of 50%. HSE06's gap of amorphous InGaZnO₄ is 21% under measured ones, and DD-PBE0's and HISS's are 8 to 9% over."], "members": [{"member": "cell 1, site 98", "r²SCAN": -0.75, "HSE06": -0.82, "DD-PBE0": -1.91, "HISS": -1.67, "HSE06, relaxed": -0.88}, {"member": "cell 2, site 107", "r²SCAN": -1.26, "HSE06": -1.4, "DD-PBE0": -2.51, "HISS": -2.36, "HSE06, relaxed": -1.44}, {"member": "cell 3, site 112", "r²SCAN": -1.05, "HSE06": -1.19, "DD-PBE0": -2.3, "HISS": -2.12, "HSE06, relaxed": -1.23}, {"member": "cell 4, site 173", "r²SCAN": -0.78, "HSE06": -0.87, "DD-PBE0": -1.97, "HISS": -1.83, "HSE06, relaxed": -0.92}, {"member": "cell 5, site 137", "r²SCAN": -0.51, "HSE06": -0.59, "DD-PBE0": -1.71, "HISS": -1.57, "HSE06, relaxed": -0.61}, {"member": "cell 6, site 99", "r²SCAN": -0.36, "HSE06": -0.44, "DD-PBE0": -1.6, "HISS": -1.4, "HSE06, relaxed": -0.49}, {"member": "cell 7, site 150", "r²SCAN": -0.57, "HSE06": -0.7, "DD-PBE0": -1.84, "HISS": -1.65, "HSE06, relaxed": -0.77}, {"member": "cell 8, site 109", "r²SCAN": -0.57, "HSE06": -0.61, "DD-PBE0": -1.68, "HISS": -1.45, "HSE06, relaxed": -0.66}], "agreement": {"margin": 0.05, "all methods": {"on_each_member's_sign": {"agree": 8, "disagree": 0}, "on_each_pair's_order": {"agree": 23, "disagree": 1, "too_close_to_tell": 4}}, "HSE06 against r²SCAN": {"on_each_member's_sign": {"agree": 8, "disagree": 0}, "on_each_pair's_order": {"agree": 25, "disagree": 0, "too_close_to_tell": 3}, "mean_difference": -0.0962, "mean_absolute_difference_as_percent_of_the_mean_size": 13.2, "mean_absolute_difference_in_changes_between_members_as_percent_of_their_mean_size": 12.3}, "DD-PBE0 against r²SCAN": {"on_each_member's_sign": {"agree": 8, "disagree": 0}, "on_each_pair's_order": {"agree": 25, "disagree": 0, "too_close_to_tell": 3}, "mean_difference": -1.21, "mean_absolute_difference_as_percent_of_the_mean_size": 165.3, "mean_absolute_difference_in_changes_between_members_as_percent_of_their_mean_size": 18.2}, "HISS against r²SCAN": {"on_each_member's_sign": {"agree": 8, "disagree": 0}, "on_each_pair's_order": {"agree": 23, "disagree": 1, "too_close_to_tell": 4}, "mean_difference": -1.02, "mean_absolute_difference_as_percent_of_the_mean_size": 140.2, "mean_absolute_difference_in_changes_between_members_as_percent_of_their_mean_size": 24.9}, "HSE06, relaxed against r²SCAN": {"on_each_member's_sign": {"agree": 8, "disagree": 0}, "on_each_pair's_order": {"agree": 25, "disagree": 0, "too_close_to_tell": 3}, "mean_difference": -0.144, "mean_absolute_difference_as_percent_of_the_mean_size": 19.7, "mean_absolute_difference_in_changes_between_members_as_percent_of_their_mean_size": 13.6}}}]}